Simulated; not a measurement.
{"formula": "Y2Sc3Rh2", "space_group": "C2/m", "property": "magnetic ground state among collinear orders", "method": {"name": "r²SCAN", "program": "dft", "known_error": "On metals with no moment on V to Ni or in an f shell in our tests, it told rightly whether a magnet has a net moment or is an antiferromagnet in 4 of 7, gave moments to 7 of 18 that have no magnetic order, and made weak magnets' moments several times too large. Its competing phases and elements may have used one too. Put on one zero, their energies agreed within 0.13 meV per atom in nine of ten, but about one magnetic run in fifty ended in another state."}, "notes": ["The moments are spins alone, and a site's is that within a sphere whose radius is about 0.4 of its atom's shortest bond.", "A label such as Sc1 counts that element's sites, in the structure's order.", "The polarisation is averaged over about 0.1 eV."], "caution": "Some of these results are doubtful; see the notes after them.", "structure": {"cell": {"a": 11.548, "b": 3.687, "c": 8.504, "beta": 117.33}, "sites": [["Y", "4i", 0.343, 0, 0.2025], ["Sc", "2a", 0, 0, 0], ["Sc", "4i", 0.1226, 0, 0.4334], ["Rh", "4i", 0.3364, 0, 0.7633]], "relaxed_in": "r²SCAN", "starting_structure": "a calculated one from the Alexandria database"}, "values": {"magnetic_order": "ferromagnetic", "kind_of_order_is_decided_in_this_method": false, "net_moment_μB_per_formula_unit": 0.88, "magnetisation_T": 0.064, "site_moments_μB": {"Y": 0.09, "Sc1": 0.09}, "spin_polarisation_at_fermi_level_percent": 25, "list_of_orders": [{"order": "parallel spins", "energy_meV_per_magnetic_atom": 0}, {"order": "no moments", "energy_meV_per_magnetic_atom": 6.7}]}, "ground_state": {"method": "r²SCAN", "program": "dft", "energy_above_hull_meV_per_atom": 27}, "notes_on_the_results": {"notes": ["By their coarse meshes of k-points, the list's energies can be several meV off.", "The magnetic order is undecided, since a rougher run with opposed spins, which are slight within the atomic spheres, ended near or below parallel spins and wasn't followed up. The values are for the lowest of the other states. DFT often gives a metal weak moments that the real one lacks, so this one's may not be real.", "No state is clearly lower than this one, of those found from ten collinear starts. The list's distances and energies, per magnetic atom, are from rougher runs with fewer k-points, on the structure relaxed from parallel spins. With the two compared states relaxed and with the full k-points, the best other state lies 4.7 meV per magnetic atom higher. One rougher run, whose opposed spins are slight within the atomic spheres, ended 1.9 meV per magnetic atom below parallel spins, and isn't counted among the other states. So parallel spins may lead by less or not at all. The atoms that count as magnetic here are all of the Y and 1/3 of the Sc."]}}